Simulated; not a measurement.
{"formula": "LiCaGaN2", "space_group": "P2_1/c", "property": "spin–orbit splittings at the band edges", "method": {"name": "r²SCAN with spin–orbit coupling", "program": "dft", "known_error": "In our tests on 11 semiconductors with no atom heavier than tellurium, r²SCAN's split-off energies were typically 5% under the measured ones (in Carrier and Wei, arXiv:cond-mat/0403409), while its gaps are usually too narrow, and its spin splittings have had only one test against measurement (Sakano et al., arXiv:1205.3005)."}, "notes": ["The bands, and so the gap, were made self-consistent with spin–orbit coupling, with no atom moved.", "The crystal has an inversion, which with time reversal keeps every level twofold, so no band's spins are split.", "The remaining notes are on the crystal's structure and ground state.", "The gap in r²SCAN is typically 20 to 30% too narrow, by our tests."], "structure": {"cell": {"a": 5.77, "b": 6.909, "c": 5.876, "beta": 90.04}, "sites": [["Li", "4e", 0.1317, 0.105, 0.0895], ["Ca", "4e", 0.4778, 0.1269, 0.7573], ["Ga", "4e", 0.1237, 0.6402, 0.0786], ["N", "4e", 0.2209, 0.1111, 0.4299], ["N", "4e", 0.2392, 0.638, 0.402]], "relaxed_in": "r²SCAN", "starting_structure": "a calculated one from the Materials Project"}, "values": {"r²SCAN_gap_without_the_coupling_eV": 2.8, "r²SCAN_gap_with_the_coupling_eV": 2.8, "valence_top_at": "Γ", "conduction_bottom_at": "Γ", "valence_spin_splitting_meV": 0, "valence_spin_splitting_coefficient_α_eV_Å": 0, "conduction_spin_splitting_meV": 0, "conduction_spin_splitting_coefficient_α_eV_Å": 0}, "ground_state": {"method": "r²SCAN", "program": "dft", "energy_above_hull_meV_per_atom": 0, "magnetic_order": "none"}, "notes_on_the_results": {"notes": ["Without the coupling, the valence edge at Γ has three levels within 46 meV. With it, the second pair of levels there lies 32 meV lower than the first, and the third 50 meV lower. The closest fit to one threefold level has a split-off energy of 15 meV. That doesn't count as a value, since unrelated levels can fit so small an energy by chance.", "Without the coupling, the conduction edge isn't a threefold level that lies clear of the other bands, so it gets no split-off energy."]}, "run_times": {"this_property": ["r²SCAN+SOC single point with band energies (20 atoms, 36 k-points, with a search for the band edges over many further k-points): 12 s on 16 vCPUs (AMD EPYC)."]}}